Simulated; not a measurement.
{"formula": "C6H12N2O7P2", "space_group": "P-1", "property": "relaxed structure and formation energy", "method": {"name": "r²SCAN+rVV10", "program": "dft", "known_error": "On molecular and organic crystals with hydrogen in our tests, none with a Hubbard U, it put 14 formation energies 0.1 eV per atom below their measured enthalpies, and made volumes 5% too small, on average. Its competing phases and elements may have used any of our builds. Put on one zero, their energies agreed within 0.13 meV per atom in nine of ten, but about one magnetic run in fifty ended in another state."}, "notes": ["The hull is built from a list of measured and predicted phases of these elements, in the same method. Most of those were relaxed by a learned potential and then loosely by DFT, which in a few left the potential's cell as it was.", "The formation energy leaves out zero-point energy, which matters with so much hydrogen, and in our tests those of compounds rich in N–H bonds lay 0.06 to 0.19 eV per atom below their measured enthalpies.", "The cohesive energy is relative to free atoms, and not to free molecules.", "An organic compound can lie far above the hull and still keep, since its bonds change only over high barriers.", "The groups are judged by their atoms' distances, and leave out bonds to metals.", "A label such as C1 counts that element's sites, in the structure's order.", "The formation energy is relative to graphite, H₂ molecules, black P (measured enthalpies usually start from red P or else from white P, which lies higher), O₂ molecules and N₂ molecules.", "Our list of phases has no other structure of this formula, so none was compared.", "In a crystal of molecules, the gap in r²SCAN+rVV10 was typically 35 to 45% narrower than by G₀W₀ in our tests."], "values": {"formation_energy_eV_per_atom": -0.872, "energy_above_hull_meV_per_atom": 100, "cohesive_energy_eV_per_atom": 4.7, "band_gap_eV": 4.75, "gap_is_direct": false, "least_direct_gap_eV": 4.82, "density_g_per_cm3": 1.82, "volume_Å3_per_atom": 9.02, "magnetic_order": "none", "covalent_groups_of_non_metals_per_formula_unit": {"C6H10N2": 1, "H2P2O7": 1}, "dimensions_of_bonding": 0, "is_polar": false, "nearest_neighbours_Å": {"H–O": 1.0, "H–N": 1.03, "C–H": 1.08, "C–C": 1.39, "P–O": 1.5}, "neighbours": {"C1, C3, C5 and C6": "1 H at 1.08 to 1.09 Å and 2 C at 1.39 Å (C–C–C 120°)", "C2 and C4": "2 C at 1.39 Å and 1 N at 1.45 Å", "H1, H2, H9 and H11": "1 N at 1.03 to 1.04 Å, facing 1 O at 1.76 to 1.94 Å (N–H···O 143 to 170°)", "H3, H4, H10 and H12": "1 C at 1.08 to 1.09 Å", "H5 and H6": "1 N at 1.05 Å, facing 1 O at 1.66 to 1.71 Å (N–H···O 159 to 172°)", "H7": "1 O at 1.00 Å, facing 1 O at 1.65 Å (O–H···O 168°)", "H8": "1 O at 1.03 Å, facing 1 O at 1.46 Å (O–H···O 176°)", "P1 and P2": "4 O at 1.50 to 1.63 Å", "O1, O2 and O7": "1 P at 1.50 to 1.51 Å", "O3 and O6": "1 H at 1.00 to 1.03 Å and 1 P at 1.57 Å", "O4": "2 P at 1.61 and 1.63 Å (126° apart)", "O5": "1 H at 1.46 Å (bonded to another atom) and 1 P at 1.51 Å", "N1 and N2": "3 H at 1.03 to 1.05 Å and 1 C at 1.45 Å"}, "lowest_mixture_of_other_formulas": [{"formula": "NH4H2PO4", "space_group": "Fdd2", "share_of_atoms": 0.414, "formation_energy_eV_per_atom": -1.296, "structure_is_from": "the Materials Project"}, {"formula": "(NH4)4P4O12", "space_group": "Cmce", "share_of_atoms": 0.31, "formation_energy_eV_per_atom": -1.334, "structure_is_from": "the Materials Project"}, {"formula": "C", "share_of_atoms": 0.19}, {"formula": "CH4", "space_group": "I-43m", "share_of_atoms": 0.086, "formation_energy_eV_per_atom": -0.258, "structure_is_from": "the Materials Project"}], "energy_above_that_mixture_meV_per_atom": 100}, "measured": ["Measured at an unlisted temperature: a = 7.217 Å, b = 7.282 Å, c = 11.552 Å, α = 82.15°, β = 87.10° and γ = 64.49° (Soumhi and Jouini, Acta Crystallographica C, 1995; COD 2003653). The relaxed volume is 3.6% smaller. In the measured cell, the relaxed fractional coordinates put every atom but H within 0.07 Å of its measured place, and every H within 0.29 Å. A measured place of H is often rough, above all where it was found with X-rays, which hardly see H and put it too near the atom that it is bonded to.", "Measured: volume 9.36 Å³/atom (293 K, diffraction)."], "structure": {"cell": {"a": 7.198, "b": 7.14, "c": 11.439, "alpha": 81.08, "beta": 85.94, "gamma": 64.3}, "sites": [["C", "2i", 0.03, 0.2312, 0.388], ["C", "2i", 0.0904, 0.27, 0.2723], ["C", "2i", 0.1434, 0.2302, 0.4815], ["C", "2i", 0.2626, 0.3103, 0.2504], ["C", "2i", 0.3193, 0.2644, 0.4592], ["C", "2i", 0.3787, 0.3048, 0.3435], ["H", "2i", 0.0363, 0.2681, 0.0928], ["H", "2i", 0.0221, 0.8936, 0.8069], ["H", "2i", 0.1045, 0.801, 0.5958], ["H", "2i", 0.0949, 0.2023, 0.5718], ["H", "2i", 0.1775, 0.6313, 0.8282], ["H", "2i", 0.1907, 0.4788, 0.085], ["H", "2i", 0.2418, 0.7749, 0.2928], ["H", "2i", 0.3105, 0.9336, 0.9916], ["H", "2i", 0.3733, 0.2253, 0.0883], ["H", "2i", 0.4104, 0.2601, 0.5319], ["H", "2i", 0.4338, 0.4127, 0.127], ["H", "2i", 0.5128, 0.3359, 0.3243], ["P", "2i", 0.1338, 0.1656, 0.8456], ["P", "2i", 0.4939, 0.2454, 0.8096], ["O", "2i", 0.0107, 0.8435, 0.239], ["O", "2i", 0.0507, 0.3194, 0.9334], ["O", "2i", 0.2565, 0.9369, 0.9098], ["O", "2i", 0.3018, 0.2204, 0.7628], ["O", "2i", 0.3851, 0.9455, 0.1039], ["O", "2i", 0.3841, 0.7533, 0.3098], ["O", "2i", 0.4172, 0.4518, 0.8571], ["N", "2i", 0.0231, 0.7456, 0.8227], ["N", "2i", 0.3203, 0.3585, 0.129]], "relaxed_in": "r²SCAN+rVV10", "before_relaxation": {"source": "a measured one from the Crystallography Open Database", "space_group": "P-1", "cell": {"a": 7.217, "b": 7.282, "c": 11.552, "alpha": 82.15, "beta": 87.1, "gamma": 64.49}, "sites": [["C", "2i", 0.0304, 0.2308, 0.3829], ["C", "2i", 0.0898, 0.2698, 0.27], ["C", "2i", 0.1424, 0.2309, 0.4764], ["C", "2i", 0.2605, 0.3102, 0.2511], ["C", "2i", 0.3148, 0.2671, 0.4574], ["C", "2i", 0.3742, 0.3062, 0.3451], ["H", "2i", 0.023, 0.275, 0.102], ["H", "2i", 0.024, 0.868, 0.811], ["H", "2i", 0.086, 0.802, 0.607], ["H", "2i", 0.097, 0.2, 0.556], ["H", "2i", 0.161, 0.636, 0.835], ["H", "2i", 0.214, 0.452, 0.096], ["H", "2i", 0.273, 0.771, 0.291], ["H", "2i", 0.296, 0.944, 0.968], ["H", "2i", 0.368, 0.245, 0.096], ["H", "2i", 0.388, 0.264, 0.522], ["H", "2i", 0.425, 0.398, 0.133], ["H", "2i", 0.5, 0.334, 0.329], ["P", "2i", 0.1341, 0.1671, 0.8436], ["P", "2i", 0.4944, 0.2448, 0.8117], ["O", "2i", 0.008, 0.8423, 0.2422], ["O", "2i", 0.0505, 0.3169, 0.9309], ["O", "2i", 0.2555, 0.9446, 0.9059], ["O", "2i", 0.302, 0.2202, 0.7656], ["O", "2i", 0.3849, 0.9398, 0.1032], ["O", "2i", 0.3868, 0.7568, 0.3052], ["O", "2i", 0.4205, 0.4473, 0.8577], ["N", "2i", 0.026, 0.7418, 0.8261], ["N", "2i", 0.3192, 0.3575, 0.1323]]}}, "notes_on_the_results": {"notes": ["DFT reaches this structure both by itself and after a learned potential has taken the relaxation's first steps. No distortion of lower symmetry was looked for, except any that an order of spins or orbitals brings, so the crystal may be unstable against one.", "Through its 4 O, each P shares a corner with 1 P (P–O–P 126°). That count leaves out C and N.", "The strongest bonds, judged by their lengths, form separate C₆H₁₀N₂ and H₂P₂O₇ groups, and the shortest contact between those is H–O at 1.46 Å. That joins two of one kind of part, and not parts of different kinds. Between atoms other than H it is O–O at 2.48 Å.", "The relaxed crystal is itself among the listed phases, and the Materials Project or the COD lists a sample in its space group.", "No moments survive from a start with parallel spins.", "The band gap is indirect, from the zone-boundary point k = (0.5, 0.5, 0.5) to the zone-boundary point k = (0, 0.5, 0). The least direct gap lies at a point near k = (0.31, 0.55, 0.36). Here k is in the reciprocal axes of the conventional cell."]}, "run_times": {"relaxation_and_ground_state": ["The learned potential PET-MAD, first guess at the structure, which DFT may not use (58 atoms): 33 s on 4 vCPUs (AMD EPYC).", "r²SCAN+rVV10 single point, 2 runs (58 atoms, 18 k-points, spin-polarised): 7 to 8 s each on 16 vCPUs (AMD EPYC).", "r²SCAN+rVV10 relaxation, 3 runs (58 atoms): from 13 s (18 k-points, 10 steps) to 59 s (90 k-points, 2 steps) on 16 vCPUs, summing to 2.1 min.", "r²SCAN+rVV10 single point with band energies, 3 runs (58 atoms, 18 k-points): from 23 s (bands at 30 k-points) to 44 s (bands at 87 k-points) on 16 vCPUs (Intel Xeon), summing to 91 s.", "Together these used 64 vCPU-minutes."]}}